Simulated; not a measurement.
{"formula": "InSbS", "space_group": "C2/m", "property": "point defect", "of": {"defect": "O on S's site"}, "method": {"name": "r²SCAN+rVV10 supercell at one k-point, searched from several starting structures in PBEsol, corrected for its size, and set against HSE06's band edges", "program": "VASP 6.6.1, with our DFT code for the band edges and the permittivity, and pydefect 0.10.1 for the correction", "known_error": "This sort of defect wasn't checked systematically, but donors' levels deeper than 0.1 eV were 0.4 eV from measured ones on average, and anion vacancies' 0.6 eV; formation energies were 0.5 eV off for Schottky and Frenkel pairs, nearly all in halides, and a like calculation of neutral oxygen vacancies was 0.8 eV off."}, "notes": ["Charges from +2 to −2 were calculated, in a supercell of 48 atoms whose images lie 11.2 Å apart. There, at one mean-value k-point, away from Γ, VASP relaxed 18 defect structures with PBEsol, and then, with r²SCAN+rVV10, the best at each charge that the defect held. A relaxation stops, often at its first step in the second functional, once it is predicted to gain under 4 meV more in the first or 8 meV in the second, and that gain is counted. One that runs out of steps may have up to 50 meV left. The size correction (after Kumagai and Oba) uses a static permittivity of 7.8 to 12.8 by axis.", "O₂ is taken as no richer than at 1000 K and 1 bar, and all else is at 0 K.", "An electron that might trap itself beside it wasn't sought. Only the nearest neighbours are listed, so longer bonds may be left out.", "The remaining notes are on the crystal's structure and ground state.", "Without spin–orbit coupling, a narrow gap in r²SCAN+rVV10 of a compound of Sb, Te, Hg or Tl can be too wide as well as too narrow."], "caution": "Some of these results are doubtful; see the notes after them.", "values": {"host_band_gap_eV": 1.41, "stable_charges": [0], "transition_levels": [], "formation_energy_with_fermi_level_at_valence_band_top_eV": {"0": 0.78, "-1": 2.29, "-2": 3.61}, "formation_energy_with_fermi_level_in_mid_gap_eV": 0.78, "growth_for_these_energies": {"favours_the_defect": "most", "chemical_potentials_from_elements_at_0_K_eV": {"O": -2.91, "S": -1.02}, "in_equilibrium_with": ["the phases into which the crystal would decompose, in its place", "solid In₂S₃ from the Materials Project", "solid In₂O₃ from the Materials Project"]}}, "structure": {"cell": {"a": 12.235, "b": 3.984, "c": 7.87, "beta": 112.81}, "sites": [["In", "4i", 0.176, 0, 0.1063], ["Sb", "4i", 0.1584, 0, 0.448], ["S", "4i", 0.3891, 0, 0.1122]], "relaxed_in": "r²SCAN+rVV10", "starting_structure": "a calculated one from the Alexandria database"}, "ground_state": {"method": "r²SCAN+rVV10", "program": "our DFT code", "energy_above_hull_meV_per_atom": 57, "magnetic_order": "none"}, "notes_on_the_results": {"notes": ["Aligned by the mean electrostatic potential, HSE06's valence-band top lies 0.14 eV below r²SCAN+rVV10's, and its conduction-band bottom 0.17 eV above r²SCAN+rVV10's, whose gap is 1.09 eV with the supercell's settings. These values leave out spin–orbit coupling, which narrows the ground state's gap by 0.06 eV. Unless it is said below, a deep level stays put while those edges move, so its depth changes by that edge's shift.", "The defect is neutral at every Fermi level, with no level in the gap. No negative state was found to be stable in the gap (though −2 misses by only 0.01 eV).", "At a charge of 0, it has 3 In at 2.15 Å, where S had 3 In at 2.55 to 2.59 Å, and lies 0.7 Å off the site.", "At a charge of −2 it or the atoms near it can rearrange, but the best such structure that was found misses being stable by 0.01 eV where it comes nearest: it has 3 In at 2.10 to 2.22 Å, where S had 3 In at 2.55 to 2.59 Å, and lies 0.7 Å off the site.", "These energies put the crystal 42 meV per atom above its competing phases of other formulas, so it is taken as level with them, which narrows the chemical potentials' range or fixes them.", "With the Fermi level at the valence-band top, the formation energy is 3.02 eV at a charge of +2. By these runs that charge is never stable, and in a larger cell the defect may not keep it.", "The remaining notes are on the crystal's structure and ground state.", "The crystal lies 57 meV per atom above another structure of this formula, one from our own calculations in space group Pnma."]}, "run_times": {"this_property": ["Our DFT code, r²SCAN single point, 2 runs (6 atoms): 3 s (60 k-points) and 10 s (240 k-points) on 4 vCPUs.", "Our DFT code, r²SCAN single point with band energies (6 atoms, 60 k-points, bands at 114 k-points): 4 s on 16 vCPUs (AMD EPYC).", "Our DFT code, r²SCAN single point with band energies, 4 runs (6 atoms): from 3 s (60 k-points, bands at 11 k-points) to 12 s (108 k-points, bands at 4 k-points) on 4 vCPUs, summing to 24 s.", "Our DFT code, HSE06 single point with band energies (6 atoms, 108 k-points, bands at 5 k-points): 82 s on 16 vCPUs (AMD EPYC).", "Our DFT code, r²SCAN DFPT Γ-point phonons, permittivity and Born charges with their ground state (6 atoms, 108 k-points, further k-points of its own for the field's response): 32 s on 16 vCPUs (AMD EPYC).", "pydefect, finite-size charge corrections, 17 runs: 2 to 3 s each on 4 vCPUs, summing to 35 s.", "Its runs, timed or not, include those on the perfect crystal, and any on an element, but not those behind its hull of competing phases."]}}